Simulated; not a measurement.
{"formula": "Ag2HgGeTe2S2", "space_group": "C2", "property": "point defect", "of": {"defect": "Te vacancy"}, "method": {"name": "r²SCAN+rVV10 supercell at one k-point, searched from several starting structures in PBEsol, corrected for its size, and set against HSE06's band edges", "program": "VASP 6.6.1, with our DFT code for the band edges and the permittivity, and pydefect 0.10.1 for the correction", "known_error": "Seven anion vacancies' levels were 0.6 eV from measured ones on average; formation energies were 0.5 eV off for Schottky and Frenkel pairs, nearly all in halides, and a like calculation of neutral oxygen vacancies was 0.8 eV off."}, "notes": ["Charges from +2 to 0 were calculated, in a supercell of 48 atoms whose images lie 11.2 Å apart. There, at one mean-value k-point, away from Γ, VASP relaxed seven defect structures with PBEsol, and then, with r²SCAN+rVV10, the best at each charge that the defect held. A relaxation stops, often at its first step in the second functional, once it is predicted to gain under 4 meV more in the first or 8 meV in the second, and that gain is counted. One that runs out of steps may have up to 50 meV left. The size correction (after Kumagai and Oba) uses a static permittivity of 12.4 to 16.5 by axis, from our DFT code's perturbation theory with r²SCAN. That functional gives this crystal a direct gap of only 0.45 eV, so the permittivity is a rough one, from a coarse k-mesh that avoids the points of high symmetry.", "The remaining notes are on the crystal's structure and ground state.", "r²SCAN+rVV10 puts Cu's and Ag's filled d levels too high, so such a compound's gap is typically 0.6 to 1.1 eV too narrow, and can close.", "With spin–orbit coupling a gap in r²SCAN+rVV10 is usually too narrow, so it needn't be nearer the real one than the gap without."], "caution": "Some of these results are doubtful; see the notes after them.", "structure": {"cell": {"a": 13.286, "b": 5.929, "c": 5.912, "beta": 114.69}, "sites": [["Ag", "4c", 0.245, 0, 0.3191], ["Hg", "2a", 0, 0.4226, 0], ["Ge", "2b", 0, 0.9197, 0.5], ["Te", "4c", 0.139, 0.1829, 0.8427], ["S", "4c", 0.1063, 0.7268, 0.3582]], "relaxed_in": "r²SCAN+rVV10", "starting_structure": "a calculated one from the Open Quantum Materials Database"}, "values": {"host_band_gap_eV": 0.86, "stable_charges": null, "transition_levels": [{"charges": "+2/0", "above_valence_band_eV": 0.28, "below_conduction_band_eV": 0.58}], "formation_energy_with_fermi_level_at_valence_band_top_eV": {"+2": 0.8, "0": 1.36}, "formation_energy_with_fermi_level_in_mid_gap_eV": 1.36, "growth_for_these_energies": {"favours_the_defect": "most", "chemical_potentials_from_elements_at_0_K_eV": {"Te": -0.24}, "in_equilibrium_with": ["the phases into which the crystal would decompose, in its place", "elemental Ag", "solid Ag₂Te from the Materials Project"]}, "opposite_growth": {"chemical_potentials_from_elements_at_0_K_eV": {"Te": 0.0}, "in_equilibrium_with": ["the phases into which the crystal would decompose, in its place", "elemental Te"], "adds_to_formation_energy_eV": 0.24}}, "ground_state": {"method": "r²SCAN+rVV10", "program": "our DFT code", "energy_above_hull_meV_per_atom": 47, "magnetic_order": "none"}, "notes_on_the_results": {"notes": ["Aligned by the mean electrostatic potential, HSE06's valence-band top lies 0.31 eV below r²SCAN+rVV10's, and its conduction-band bottom 0.15 eV above r²SCAN+rVV10's, whose gap is 0.40 eV with the supercell's settings. These values leave out spin–orbit coupling, which narrows the ground state's gap by 0.11 eV. Unless it is said below, a deep level stays put while those edges move, so its depth changes by that edge's shift.", "The level (+2/0) is where those two charges cross, but the charge +1 may be stable between them, since not every starting structure settled in the search for a distortion that traps its electron. The charge of 0 may not be stable at all, since the state at a charge of +1 may lie lower.", "At a charge of +2, its nearest Ge (at first 2.61 Å away) moves about 0.75 Å outwards, its nearest Hg (at first 2.78 Å away) moves about 0.8 Å outwards, and its 2 nearest Ag (at first 2.79 to 2.84 Å away) move by 0.2 to 0.7 Å outwards. At a charge of 0, its nearest Ge (at first 2.61 Å away) moves about 0.55 Å inwards, its nearest Hg (at first 2.78 Å away) moves about 0.8 Å outwards, and its 2 nearest Ag (at first 2.79 to 2.84 Å away) move by up to 0.7 Å outwards.", "These energies put the crystal 47 meV per atom above its competing phases of other formulas, so it is taken as level with them, which narrows the chemical potentials' range or fixes them.", "No run was made at a negative charge, since the search stops where PBEsol shows no level of the defect's own for more electrons, so such a state isn't ruled out. Not every starting structure settled in the search for a distortion that traps an electron at a charge of +2, so a lower state at a charge of +1 may have been missed.", "These further numbers aren't settled. A state at a charge of +1 isn't counted, since a carrier might trap itself more deeply. If it is counted, then by r²SCAN+rVV10's own states, at +2, +1 and 0, the metastable (+2/+1) lies 0.29 eV below the conduction-band bottom. At a charge of +1 the search for a trapped electron found one that is bound by 0.27 eV, but only 22% of it lies on its leading atom. The distortion that traps the electron costs 0.42 eV, so that its light would peak at 0.17 eV.", "A separate search, for the crystal's doping limits, found this defect lower, with a formation energy at the valence-band top of 2.71 eV at a charge of −2. So which charges are stable isn't settled, nor is any level or energy that this undercuts.", "These numbers aren't settled, and are only for information. The charges that came out stable are +2 and 0.", "The level (+2/0) lies inside r²SCAN's own valence band, and would leave the gap if it moved with that edge to HSE06's."]}, "run_times": {"this_property": ["Our DFT code, r²SCAN single point, 2 runs (8 atoms): 6 s (48 k-points) and 11 s (200 k-points) on 4 vCPUs.", "Our DFT code, r²SCAN single point with band energies, 4 runs (8 atoms): from 11 s (120 k-points, bands at 10 k-points) to 35 s (120 k-points, bands at 179 k-points) on 4 vCPUs (Intel Xeon), summing to 83 s.", "Our DFT code, HSE06 single point with band energies (8 atoms, 75 k-points, bands at 3 k-points): 81 s on 16 vCPUs (AMD EPYC).", "Our DFT code, HSE06 single point (8 atoms, 75 k-points): 70 s on 16 vCPUs (AMD EPYC).", "Our DFT code, r²SCAN DFPT permittivity and Born charges with their ground state (8 atoms, 42 k-points): 4.3 min on 4 vCPUs (Intel Xeon 6975P-C).", "Our DFT code, r²SCAN DFPT Γ-point phonons with their ground state (8 atoms, 42 k-points): 33 min on 4 vCPUs (Intel Xeon 6975P-C).", "pydefect, finite-size charge corrections, 9 runs: 2 to 3 s each on 4 vCPUs, summing to 19 s.", "Its runs, timed or not, include those on the perfect crystal, and any on an element, but not those behind its hull of competing phases."]}}